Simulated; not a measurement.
{"formula": "AuAsO2", "space_group": "C2", "property": "band gap", "method": {"name": "HSE06, without phonons or spin–orbit coupling, but for the values that name the coupling", "program": "dft", "known_error": "In our tests on 150 semiconductors to which it gave 1 to 4 eV, HSE06 missed the measured gap by 0.3 eV on average, and was up to about 1 eV too narrow in ionic ones."}, "notes": ["The change that spin–orbit coupling makes to the gap is from HSE06 made self-consistent with it.", "In our tests on 16 gaps under 4 eV, HSE06 with the coupling was 0.2 eV narrower than measured on average, and it can be 1 eV narrower in an ionic crystal."], "structure": {"cell": {"a": 9.937, "b": 4.522, "c": 6.137, "beta": 93.74}, "sites": [["Au", "4c", 0.0062, 0, 0.2652], ["As", "4c", 0.2043, 0.1966, 0.8267], ["O", "4c", 0.1754, 0.4722, 0.0259], ["O", "4c", 0.1978, 0.8565, 0.3525]], "relaxed_in": "r²SCAN+rVV10", "starting_structure": "a calculated one from the Alexandria database"}, "values": {"band_gap_eV": 2.33, "gap_type": "direct", "valence_top_at": "Γ", "conduction_bottom_at": "Γ", "least_direct_gap_eV": 2.33, "band_gap_with_spin_orbit_eV": 2.17, "least_direct_gap_with_spin_orbit_eV": 2.17}, "ground_state": {"method": "r²SCAN+rVV10", "program": "dft", "energy_above_hull_meV_per_atom": 155, "band_gap_eV": 1.81, "band_gap_with_spin_orbit_eV": 1.65, "magnetic_order": "none"}, "run_times": {"this_property": ["HSE06 single point with band energies, 2 runs (8 atoms): 8 s (30 k-points, bands at 1 k-point) and 20 s (75 k-points, bands at 4 k-points) on 16 vCPUs (AMD EPYC).", "HSE06+SOC single point with band energies (8 atoms, 30 k-points, bands at 1 k-point): 28 s on 16 vCPUs (AMD EPYC).", "Together these used 15 vCPU-minutes."]}}